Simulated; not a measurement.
{"formula": "SrMg3Zn2", "space_group": "C2/m", "property": "electric field gradients and quadrupole couplings", "method": {"name": "r²SCAN", "program": "dft", "known_error": "In our tests on 74 crystals, 83 quadrupole couplings of various elements lay typically 10% from the measured ones, and within 25% four times in five, though small ones can be far off."}, "notes": ["The gradients are for atoms at rest. Vzz is the tensor's principal value of largest size. A coupling is the size of eQVzz/h, for the isotope's tabulated quadrupole moment Q (Stone, IAEA, INDC(NDS)-0833, 2021). A site's number counts its element's sites in the structure's order."], "caution": "Some of these results are doubtful; see the notes after them.", "structure": {"cell": {"a": 16.797, "b": 4.551, "c": 8.437, "beta": 116}, "sites": [["Sr", "4i", 0.1512, 0, 0.0695], ["Mg", "4i", 0.0385, 0, 0.3621], ["Mg", "4i", 0.3178, 0, 0.5552], ["Mg", "4i", 0.4054, 0, 0.3174], ["Zn", "4i", 0.1901, 0, 0.6813], ["Zn", "4i", 0.4836, 0, 0.8442]], "relaxed_in": "r²SCAN", "starting_structure": "a calculated one from the Alexandria database"}, "values": {"sites": {"Sr": {"Vzz_1e21_V_per_m2": 1.86, "asymmetry": 0.61, "isotope": "87Sr", "quadrupole_coupling_size_MHz": 13.7, "highest_NQR_line_MHz": 2.22}, "Mg1": {"Vzz_1e21_V_per_m2": 0.69, "asymmetry": 0.58, "isotope": "25Mg", "quadrupole_coupling_size_MHz": 3.31, "highest_NQR_line_MHz": 0.939}, "Mg2": {"Vzz_1e21_V_per_m2": -0.18, "asymmetry": 0.48, "isotope": "25Mg", "quadrupole_coupling_size_MHz": 0.89, "highest_NQR_line_MHz": 0.256}, "Mg3": {"Vzz_1e21_V_per_m2": 1.27, "asymmetry": 0.36, "isotope": "25Mg", "quadrupole_coupling_size_MHz": 6.1, "highest_NQR_line_MHz": 1.79}, "Zn1": {"Vzz_1e21_V_per_m2": -1.64, "asymmetry": 0.83, "Vzz_axis": "along b", "isotope": "67Zn", "quadrupole_coupling_size_MHz": 4.84, "highest_NQR_line_MHz": 1.32}, "Zn2": {"Vzz_1e21_V_per_m2": -1.73, "asymmetry": 0.33, "Vzz_axis": "at 24° to its shortest bond (to Zn)", "isotope": "67Zn", "quadrupole_coupling_size_MHz": 5.11, "highest_NQR_line_MHz": 1.5}}}, "ground_state": {"method": "r²SCAN", "program": "dft", "energy_above_hull_meV_per_atom": 19, "magnetic_order": "none"}, "notes_on_the_results": {"notes": ["At Zn2, a coarser mesh of k-points changes the gradient by 15%.", "At Sr, Mg1, Mg2 and Mg3, a coarser mesh of k-points may change the gradient by up to a quarter, or by 0.04 × 10²¹ V/m² where it is small.", "Where the asymmetry is near 1, Vzz's sign and axis say little.", "The remaining notes are on the crystal's structure and ground state.", "Another structure of this formula, one from Alexandria in space group P6/mmm, lies 19 meV per atom below the crystal."]}, "run_times": {"this_property": ["r²SCAN single point with electric field gradients, 2 runs (12 atoms): 16 s (324 k-points) and 26 s (768 k-points) on 16 vCPUs (AMD EPYC)."]}}